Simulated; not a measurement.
{"formula": "BaLaMgRuO6", "space_group": "I-4", "property": "surface energy and band edges", "of": {"face": "(0 0 1)", "terminations": ["BaLaO2, with 2 O at 1.89 Å beneath it as cut", "2 O, with MgRu at 0.12 Å beneath it as cut"]}, "method": {"name": "r²SCAN on a slab", "program": "dft"}, "notes": ["Those differ slightly, which adds to the error of any difference between the runs, and can by itself fail a check.", "The cut breaks 12.7 Ba–O (2.70 to 2.99 Å), 12.7 La–O (2.51 to 3.15 Å), 3.2 Mg–O (2.08 Å) and 3.2 Ru–O (1.96 Å) bonds per nm², for the two new faces together.", "The slab's two sides differ, so its energy and stress are their means, and any pair of numbers is in the order of the terminations.", "The slab is bare and stoichiometric. A learned potential (PET-OMat) chose its cut.", "The remaining notes are on the crystal's structure and ground state.", "r²SCAN can choose the wrong magnetic order, or give one to a crystal that really has none."], "caution": "Some of these results are doubtful; see the notes after them.", "values": {"mean_surface_energy_J_per_m2": null, "ionisation_energy_eV": null, "electron_affinity_eV": null}, "structure": {"cell": {"a": 5.605, "c": 8.063}, "sites": [["Ba", "2a", 0, 0, 0], ["La", "2b", 0, 0, 0.5], ["Mg", "2c", 0, 0.5, 0.25], ["Ru", "2d", 0, 0.5, 0.75], ["O", "4f", 0, 0.5, 0.5074], ["O", "8g", 0.2007, 0.215, 0.7346]], "relaxed_in": "r²SCAN", "starting_structure": "a calculated one from the Materials Project", "slab": {"atoms": 100, "thickness_A": 20.2, "surface_cell": {"a": 7.93, "b": 7.93, "gamma": 90.0}}}, "ground_state": {"method": "r²SCAN", "program": "dft", "energy_above_hull_meV_per_atom": 14, "magnetic_order": "antiferromagnetic"}, "notes_on_the_results": {"notes": ["As cut, the slab has an electric field inside, from a polar cut or from charge that passes between its sides, and it wasn't relaxed. Another termination of this face needn't have one. Such a field tilts a slab's levels, and makes its energy depend on its thickness. So its figures are unreliable, and none is given as a value.", "The remaining notes are on the crystal's structure and ground state.", "Without a U, the gap in r²SCAN of a compound with moments on an open d shell can be several times too narrow.", "The ground state leaves out spin–orbit coupling, which is strong on Ru, and can change or remove the moments, and with them the order and any gap."], "on_the_method": {"known_error": "None applies, since it gives no value."}}, "run_times": {"this_property": ["The learned potential PET-OMat, first guess at the structure, which DFT may not use (20 atoms): 10 s on 4 vCPUs (Intel Xeon).", "The learned potential PET-OMat, screening and relaxations of candidate slabs, 5 runs: from 1.8 min (at most 96 atoms, 1 face) to 7.4 min (at most 200 atoms, 6 faces) on 16 vCPUs, summing to 17 min.", "r²SCAN relaxation in a fixed cell (80 atoms, 4 k-points, spin-polarised, cell with vacuum, 6 steps): 6 s on one H100 GPU.", "r²SCAN relaxation in a fixed cell (80 atoms, 4 k-points, spin-polarised, cell with vacuum, 6 steps): 1.8 min on 16 vCPUs (Intel Xeon).", "r²SCAN single point (80 atoms, 6 k-points, spin-polarised, cell with vacuum): 6 s on one H100 GPU.", "r²SCAN single point, 2 runs (20 atoms, spin-polarised): 87 s (144 k-points) and 97 s (54 k-points) on 4 vCPUs.", "r²SCAN single point, 3 runs (spin-polarised): from 86 s (20 atoms, 900 k-points) to 2.6 min (20 atoms, 833 k-points) on 16 vCPUs, summing to 5.7 min.", "r²SCAN relaxation in a fixed cell, 5 runs (spin-polarised, cell with vacuum): from 2.3 min (120 atoms, 4 k-points, 5 steps) to 15 min (100 atoms, 28 k-points, 7 steps) on 16 vCPUs, summing to 29 min.", "r²SCAN single point, 16 runs (spin-polarised): from 11 s (20 atoms, 54 k-points) to 19 min (100 atoms, 60 k-points, cell with vacuum) on 16 vCPUs, summing to 78 min.", "r²SCAN single point (100 atoms, 60 k-points, spin-polarised, cell with vacuum): 13 min on 32 vCPUs (Intel Xeon).", "r²SCAN single point with band energies, 2 runs (120 atoms, bands at 14 k-points, spin-polarised, cell with vacuum): 4.3 min (6 k-points) and 6.5 min (12 k-points) on 16 vCPUs (AMD EPYC).", "r²SCAN single point with band energies (20 atoms, 30 k-points, bands at 1 k-point, spin-polarised): 22 s on 4 vCPUs (AMD EPYC).", "HSE06 single point with band energies (20 atoms, 30 k-points, bands at 5 k-points, spin-polarised): 51 s on 16 vCPUs (AMD EPYC).", "HSE06 single point, 3 runs (spin-polarised, cell with vacuum): from 5.8 min (80 atoms, 4 k-points) to 13 min (60 atoms, 12 k-points) on 16 vCPUs (AMD EPYC), summing to 25 min.", "r²SCAN single point, 3 runs (spin-polarised, cell with vacuum): from 7.1 min (60 atoms, 16 k-points) to 2.3 h (60 atoms, 100 k-points) on 16 vCPUs (AMD EPYC), summing to 2.8 h.", "r²SCAN single point (100 atoms, 49 k-points, spin-polarised, cell with vacuum): 87 min on 32 vCPUs (Intel Xeon).", "Together these used 143 vCPU-hours and 12 s of an H100.", "These runs were for 7 cuts of its faces together."]}}